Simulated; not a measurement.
{"series": "A molecule breaks one of a surface atom's bonds (the etchant: H₂O; the proton's relay: none; the surface: amorphous SiO₂ with 4.1 OH per nm²; the site: 2; the atom's end groups at first: (OH)₂; the kind of bond: one to the solid; the earlier steps' gas: H₂O)", "what_changes": "the number of earlier steps on that atom", "about": "These values are gathered from the members' own records, and the series may have further members that aren't given here. A pair of members is compared in the methods that have both. The methods disagree on it if two put it in opposite orders, each by more than any stated margin, and it's otherwise too close to tell if one is within that margin. Signs are counted likewise. A percentage is null where the mean size is within the margin. Agreement between methods doesn't show that they're right.", "quantities": [{"quantity": "the barrier from the lowest earlier minimum on the surface to the saddle, in eV", "methods_and_checks": ["Plane-wave PAW DFT on slabs in the DFT code, with no zero-point terms. A learned potential proposed the structures, r²SCAN+rVV10 converged them, and any other method is a single point on those. Where 17 saddles from the same search were set against experiments, mostly for small molecules on silicon and metals, r²SCAN+rVV10's energy from the gas was off by 0.38 eV on average (70% of their mean size), and too low in 16. Against seven measured activation energies of eliminations from silanes, halodisilanes and germanes in the gas, r²SCAN+rVV10 with zero-point terms was off by 0.18 eV on average (8%), and missed our mark on the changes between like reactions (0.28 eV off, or about 100% of their mean size). On those molecules ωB97M-V (7%) and CCSD(T) (5%) met our marks. The highest step of one atom's removal didn't predict the measured activation energies of eight whole etches of Si and SiO₂, and missed our mark. Three of those, all by halogens or their atoms, had a stage for which no path to a stable product was found, and the other five were off by 0.8 eV on average (about 80%). RPBE has no dispersion term, so can put a state that dispersion binds, as it does a large adsorbed molecule, far too high. The methods' agreement is therefore also counted without it. A value “on a cluster” is a hybrid's on the slab, corrected to the named method on a cluster that is cut from it, and so isn't independent of that hybrid's."], "members": [{"member": "0, (*O)₂Si(OH)₂, bond to *O (a back bond)", "note": "Its own record lists a doubt.", "r²SCAN+rVV10": 1.34, "CCSD(T) on a cluster": 1.48, "HSE06-D3(BJ)": 1.4, "rev-vdW-DF2": 1.3, "RPBE": 1.51, "ωB97M-V": 1.38}, {"member": "1, (*O)Si(OH)₃, bond to *O (a back bond)", "note": "Its own record lists a doubt.", "r²SCAN+rVV10": 1.62, "CCSD(T) on a cluster": 1.74, "HSE06-D3(BJ)": 1.71, "rev-vdW-DF2": 1.59, "RPBE": 1.69, "ωB97M-V": 1.66}], "agreement": {"margin": 0.03, "all methods but CCSD(T) on a cluster and RPBE": {"on_each_member's_sign": {"agree": 2, "disagree": 0}, "on_each_pair's_order": {"agree": 1, "disagree": 0}}, "all methods": {"on_each_member's_sign": {"agree": 2, "disagree": 0}, "on_each_pair's_order": {"agree": 1, "disagree": 0}}, "HSE06-D3(BJ) against r²SCAN+rVV10": {"on_each_member's_sign": {"agree": 2, "disagree": 0}, "on_each_pair's_order": {"agree": 1, "disagree": 0}, "mean_difference": 0.075, "mean_absolute_difference_as_percent_of_the_mean_size": 5.1, "mean_absolute_difference_in_changes_between_members_as_percent_of_their_mean_size": 10.7}, "rev-vdW-DF2 against r²SCAN+rVV10": {"on_each_member's_sign": {"agree": 2, "disagree": 0}, "on_each_pair's_order": {"agree": 1, "disagree": 0}, "mean_difference": -0.035, "mean_absolute_difference_as_percent_of_the_mean_size": 2.4, "mean_absolute_difference_in_changes_between_members_as_percent_of_their_mean_size": 3.6}, "ωB97M-V against r²SCAN+rVV10": {"on_each_member's_sign": {"agree": 2, "disagree": 0}, "on_each_pair's_order": {"agree": 1, "disagree": 0}, "mean_difference": 0.04, "mean_absolute_difference_as_percent_of_the_mean_size": 2.7, "mean_absolute_difference_in_changes_between_members_as_percent_of_their_mean_size": 0.0}, "CCSD(T) on a cluster against r²SCAN+rVV10": {"on_each_member's_sign": {"agree": 2, "disagree": 0}, "on_each_pair's_order": {"agree": 1, "disagree": 0}, "mean_difference": 0.13, "mean_absolute_difference_as_percent_of_the_mean_size": 8.8, "mean_absolute_difference_in_changes_between_members_as_percent_of_their_mean_size": 7.1}, "RPBE against r²SCAN+rVV10": {"on_each_member's_sign": {"agree": 2, "disagree": 0}, "on_each_pair's_order": {"agree": 1, "disagree": 0}, "mean_difference": 0.12, "mean_absolute_difference_as_percent_of_the_mean_size": 8.1, "mean_absolute_difference_in_changes_between_members_as_percent_of_their_mean_size": 35.7}}}, {"quantity": "the largest rise on the whole way from the reactants to the products, any desorption included, in eV", "methods_and_checks": ["Plane-wave PAW DFT on slabs in the DFT code, with no zero-point terms. A learned potential proposed the structures, r²SCAN+rVV10 converged them, and any other method is a single point on those. Where 17 saddles from the same search were set against experiments, mostly for small molecules on silicon and metals, r²SCAN+rVV10's energy from the gas was off by 0.38 eV on average (70% of their mean size), and too low in 16. Against seven measured activation energies of eliminations from silanes, halodisilanes and germanes in the gas, r²SCAN+rVV10 with zero-point terms was off by 0.18 eV on average (8%), and missed our mark on the changes between like reactions (0.28 eV off, or about 100% of their mean size). On those molecules ωB97M-V (7%) and CCSD(T) (5%) met our marks. The highest step of one atom's removal didn't predict the measured activation energies of eight whole etches of Si and SiO₂, and missed our mark. Three of those, all by halogens or their atoms, had a stage for which no path to a stable product was found, and the other five were off by 0.8 eV on average (about 80%). RPBE has no dispersion term, so can put a state that dispersion binds, as it does a large adsorbed molecule, far too high. The methods' agreement is therefore also counted without it. A value “on a cluster” is a hybrid's on the slab, corrected to the named method on a cluster that is cut from it, and so isn't independent of that hybrid's."], "members": [{"member": "0, (*O)₂Si(OH)₂, bond to *O (a back bond)", "note": "Its own record lists a doubt.", "r²SCAN+rVV10": 1.34, "CCSD(T) on a cluster": 1.48, "HSE06-D3(BJ)": 1.4, "rev-vdW-DF2": 1.3, "RPBE": 1.51, "ωB97M-V": 1.38}, {"member": "1, (*O)Si(OH)₃, bond to *O (a back bond)", "note": "Its own record lists a doubt.", "r²SCAN+rVV10": 1.67, "CCSD(T) on a cluster": 1.74, "HSE06-D3(BJ)": 1.71, "rev-vdW-DF2": 1.59, "RPBE": 1.69, "ωB97M-V": 1.66}], "agreement": {"margin": 0.03, "all methods but CCSD(T) on a cluster and RPBE": {"on_each_member's_sign": {"agree": 2, "disagree": 0}, "on_each_pair's_order": {"agree": 1, "disagree": 0}}, "all methods": {"on_each_member's_sign": {"agree": 2, "disagree": 0}, "on_each_pair's_order": {"agree": 1, "disagree": 0}}, "HSE06-D3(BJ) against r²SCAN+rVV10": {"on_each_member's_sign": {"agree": 2, "disagree": 0}, "on_each_pair's_order": {"agree": 1, "disagree": 0}, "mean_difference": 0.05, "mean_absolute_difference_as_percent_of_the_mean_size": 3.3, "mean_absolute_difference_in_changes_between_members_as_percent_of_their_mean_size": 6.1}, "rev-vdW-DF2 against r²SCAN+rVV10": {"on_each_member's_sign": {"agree": 2, "disagree": 0}, "on_each_pair's_order": {"agree": 1, "disagree": 0}, "mean_difference": -0.06, "mean_absolute_difference_as_percent_of_the_mean_size": 4.0, "mean_absolute_difference_in_changes_between_members_as_percent_of_their_mean_size": 12.1}, "ωB97M-V against r²SCAN+rVV10": {"on_each_member's_sign": {"agree": 2, "disagree": 0}, "on_each_pair's_order": {"agree": 1, "disagree": 0}, "mean_difference": 0.015, "mean_absolute_difference_as_percent_of_the_mean_size": 1.7, "mean_absolute_difference_in_changes_between_members_as_percent_of_their_mean_size": 15.2}, "CCSD(T) on a cluster against r²SCAN+rVV10": {"on_each_member's_sign": {"agree": 2, "disagree": 0}, "on_each_pair's_order": {"agree": 1, "disagree": 0}, "mean_difference": 0.105, "mean_absolute_difference_as_percent_of_the_mean_size": 7.0, "mean_absolute_difference_in_changes_between_members_as_percent_of_their_mean_size": 21.2}, "RPBE against r²SCAN+rVV10": {"on_each_member's_sign": {"agree": 2, "disagree": 0}, "on_each_pair's_order": {"agree": 1, "disagree": 0}, "mean_difference": 0.095, "mean_absolute_difference_as_percent_of_the_mean_size": 6.3, "mean_absolute_difference_in_changes_between_members_as_percent_of_their_mean_size": 45.5}}}, {"quantity": "the saddle's energy from the gas, in eV", "methods_and_checks": ["Plane-wave PAW DFT on slabs in the DFT code, with no zero-point terms. A learned potential proposed the structures, r²SCAN+rVV10 converged them, and any other method is a single point on those. Where 17 saddles from the same search were set against experiments, mostly for small molecules on silicon and metals, r²SCAN+rVV10's energy from the gas was off by 0.38 eV on average (70% of their mean size), and too low in 16. Against seven measured activation energies of eliminations from silanes, halodisilanes and germanes in the gas, r²SCAN+rVV10 with zero-point terms was off by 0.18 eV on average (8%), and missed our mark on the changes between like reactions (0.28 eV off, or about 100% of their mean size). On those molecules ωB97M-V (7%) and CCSD(T) (5%) met our marks. The highest step of one atom's removal didn't predict the measured activation energies of eight whole etches of Si and SiO₂, and missed our mark. Three of those, all by halogens or their atoms, had a stage for which no path to a stable product was found, and the other five were off by 0.8 eV on average (about 80%). RPBE has no dispersion term, so can put a state that dispersion binds, as it does a large adsorbed molecule, far too high. The methods' agreement is therefore also counted without it. A value “on a cluster” is a hybrid's on the slab, corrected to the named method on a cluster that is cut from it, and so isn't independent of that hybrid's."], "members": [{"member": "0, (*O)₂Si(OH)₂, bond to *O (a back bond)", "note": "Its own record lists a doubt.", "r²SCAN+rVV10": 0.65, "CCSD(T) on a cluster": 0.85, "HSE06-D3(BJ)": 0.75, "rev-vdW-DF2": 0.65, "RPBE": 1.16, "ωB97M-V": 0.76}, {"member": "1, (*O)Si(OH)₃, bond to *O (a back bond)", "note": "Its own record lists a doubt.", "r²SCAN+rVV10": 0.83, "CCSD(T) on a cluster": 1.05, "HSE06-D3(BJ)": 0.97, "rev-vdW-DF2": 0.85, "RPBE": 1.34, "ωB97M-V": 0.96}], "agreement": {"margin": 0.03, "all methods but CCSD(T) on a cluster and RPBE": {"on_each_member's_sign": {"agree": 2, "disagree": 0}, "on_each_pair's_order": {"agree": 1, "disagree": 0}}, "all methods": {"on_each_member's_sign": {"agree": 2, "disagree": 0}, "on_each_pair's_order": {"agree": 1, "disagree": 0}}, "HSE06-D3(BJ) against r²SCAN+rVV10": {"on_each_member's_sign": {"agree": 2, "disagree": 0}, "on_each_pair's_order": {"agree": 1, "disagree": 0}, "mean_difference": 0.12, "mean_absolute_difference_as_percent_of_the_mean_size": 16.2, "mean_absolute_difference_in_changes_between_members_as_percent_of_their_mean_size": 22.2}, "rev-vdW-DF2 against r²SCAN+rVV10": {"on_each_member's_sign": {"agree": 2, "disagree": 0}, "on_each_pair's_order": {"agree": 1, "disagree": 0}, "mean_difference": 0.01, "mean_absolute_difference_as_percent_of_the_mean_size": 1.4, "mean_absolute_difference_in_changes_between_members_as_percent_of_their_mean_size": 11.1}, "ωB97M-V against r²SCAN+rVV10": {"on_each_member's_sign": {"agree": 2, "disagree": 0}, "on_each_pair's_order": {"agree": 1, "disagree": 0}, "mean_difference": 0.12, "mean_absolute_difference_as_percent_of_the_mean_size": 16.2, "mean_absolute_difference_in_changes_between_members_as_percent_of_their_mean_size": 11.1}, "CCSD(T) on a cluster against r²SCAN+rVV10": {"on_each_member's_sign": {"agree": 2, "disagree": 0}, "on_each_pair's_order": {"agree": 1, "disagree": 0}, "mean_difference": 0.21, "mean_absolute_difference_as_percent_of_the_mean_size": 28.4, "mean_absolute_difference_in_changes_between_members_as_percent_of_their_mean_size": 11.1}, "RPBE against r²SCAN+rVV10": {"on_each_member's_sign": {"agree": 2, "disagree": 0}, "on_each_pair's_order": {"agree": 1, "disagree": 0}, "mean_difference": 0.51, "mean_absolute_difference_as_percent_of_the_mean_size": 68.9, "mean_absolute_difference_in_changes_between_members_as_percent_of_their_mean_size": 0.0}}}, {"quantity": "the adsorption energy, in eV", "methods_and_checks": ["Plane-wave PAW DFT on slabs in the DFT code, with no zero-point terms. A learned potential proposed the structures, r²SCAN+rVV10 converged them, and any other method is a single point on those. Where 17 saddles from the same search were set against experiments, mostly for small molecules on silicon and metals, r²SCAN+rVV10's energy from the gas was off by 0.38 eV on average (70% of their mean size), and too low in 16. Against seven measured activation energies of eliminations from silanes, halodisilanes and germanes in the gas, r²SCAN+rVV10 with zero-point terms was off by 0.18 eV on average (8%), and missed our mark on the changes between like reactions (0.28 eV off, or about 100% of their mean size). On those molecules ωB97M-V (7%) and CCSD(T) (5%) met our marks. The highest step of one atom's removal didn't predict the measured activation energies of eight whole etches of Si and SiO₂, and missed our mark. Three of those, all by halogens or their atoms, had a stage for which no path to a stable product was found, and the other five were off by 0.8 eV on average (about 80%). RPBE has no dispersion term, so can put a state that dispersion binds, as it does a large adsorbed molecule, far too high. The methods' agreement is therefore also counted without it. A value “on a cluster” is a hybrid's on the slab, corrected to the named method on a cluster that is cut from it, and so isn't independent of that hybrid's."], "members": [{"member": "0, (*O)₂Si(OH)₂, bond to *O (a back bond)", "note": "Its own record lists a doubt.", "r²SCAN+rVV10": -0.7, "CCSD(T) on a cluster": -0.62, "HSE06-D3(BJ)": -0.65, "rev-vdW-DF2": -0.64, "RPBE": -0.35, "ωB97M-V": -0.63}, {"member": "1, (*O)Si(OH)₃, bond to *O (a back bond)", "note": "Its own record lists a doubt.", "r²SCAN+rVV10": -0.79, "CCSD(T) on a cluster": -0.69, "HSE06-D3(BJ)": -0.74, "rev-vdW-DF2": -0.74, "RPBE": -0.35, "ωB97M-V": -0.7}], "agreement": {"margin": 0.03, "all methods but CCSD(T) on a cluster and RPBE": {"on_each_member's_sign": {"agree": 2, "disagree": 0}, "on_each_pair's_order": {"agree": 1, "disagree": 0}}, "all methods": {"on_each_member's_sign": {"agree": 2, "disagree": 0}, "on_each_pair's_order": {"agree": 0, "disagree": 0, "too_close_to_tell": 1}}, "HSE06-D3(BJ) against r²SCAN+rVV10": {"on_each_member's_sign": {"agree": 2, "disagree": 0}, "on_each_pair's_order": {"agree": 1, "disagree": 0}, "mean_difference": 0.05, "mean_absolute_difference_as_percent_of_the_mean_size": 6.7, "mean_absolute_difference_in_changes_between_members_as_percent_of_their_mean_size": 0.0}, "rev-vdW-DF2 against r²SCAN+rVV10": {"on_each_member's_sign": {"agree": 2, "disagree": 0}, "on_each_pair's_order": {"agree": 1, "disagree": 0}, "mean_difference": 0.055, "mean_absolute_difference_as_percent_of_the_mean_size": 7.4, "mean_absolute_difference_in_changes_between_members_as_percent_of_their_mean_size": 11.1}, "ωB97M-V against r²SCAN+rVV10": {"on_each_member's_sign": {"agree": 2, "disagree": 0}, "on_each_pair's_order": {"agree": 1, "disagree": 0}, "mean_difference": 0.08, "mean_absolute_difference_as_percent_of_the_mean_size": 10.7, "mean_absolute_difference_in_changes_between_members_as_percent_of_their_mean_size": 22.2}, "CCSD(T) on a cluster against r²SCAN+rVV10": {"on_each_member's_sign": {"agree": 2, "disagree": 0}, "on_each_pair's_order": {"agree": 1, "disagree": 0}, "mean_difference": 0.09, "mean_absolute_difference_as_percent_of_the_mean_size": 12.1, "mean_absolute_difference_in_changes_between_members_as_percent_of_their_mean_size": 22.2}, "RPBE against r²SCAN+rVV10": {"on_each_member's_sign": {"agree": 2, "disagree": 0}, "on_each_pair's_order": {"agree": 0, "disagree": 0, "too_close_to_tell": 1}, "mean_difference": 0.395, "mean_absolute_difference_as_percent_of_the_mean_size": 53.0, "mean_absolute_difference_in_changes_between_members_as_percent_of_their_mean_size": 100.0}}}, {"quantity": "the reaction energy, in eV", "methods_and_checks": ["Plane-wave PAW DFT on slabs in the DFT code, with no zero-point terms. A learned potential proposed the structures, r²SCAN+rVV10 converged them, and any other method is a single point on those. Where 17 saddles from the same search were set against experiments, mostly for small molecules on silicon and metals, r²SCAN+rVV10's energy from the gas was off by 0.38 eV on average (70% of their mean size), and too low in 16. Against seven measured activation energies of eliminations from silanes, halodisilanes and germanes in the gas, r²SCAN+rVV10 with zero-point terms was off by 0.18 eV on average (8%), and missed our mark on the changes between like reactions (0.28 eV off, or about 100% of their mean size). On those molecules ωB97M-V (7%) and CCSD(T) (5%) met our marks. The highest step of one atom's removal didn't predict the measured activation energies of eight whole etches of Si and SiO₂, and missed our mark. Three of those, all by halogens or their atoms, had a stage for which no path to a stable product was found, and the other five were off by 0.8 eV on average (about 80%). RPBE has no dispersion term, so can put a state that dispersion binds, as it does a large adsorbed molecule, far too high. The methods' agreement is therefore also counted without it. A value “on a cluster” is a hybrid's on the slab, corrected to the named method on a cluster that is cut from it, and so isn't independent of that hybrid's."], "members": [{"member": "0, (*O)₂Si(OH)₂, bond to *O (a back bond)", "note": "Its own record lists a doubt. It's to the lowest product found, which is at another bond or site than the path. The path's own is -0.35 eV in r²SCAN+rVV10.", "r²SCAN+rVV10": -0.47, "CCSD(T) on a cluster": -0.42, "HSE06-D3(BJ)": -0.42, "rev-vdW-DF2": -0.49, "RPBE": -0.4, "ωB97M-V": -0.44}, {"member": "1, (*O)Si(OH)₃, bond to *O (a back bond)", "note": "Its own record lists a doubt. It's to the lowest product found. The path's own is +0.89 eV in r²SCAN+rVV10.", "r²SCAN+rVV10": 0.75, "CCSD(T) on a cluster": 0.72, "HSE06-D3(BJ)": 0.77, "rev-vdW-DF2": 0.61, "RPBE": -0.26, "ωB97M-V": 0.71}], "agreement": {"margin": 0.03, "all methods but CCSD(T) on a cluster and RPBE": {"on_each_member's_sign": {"agree": 2, "disagree": 0}, "on_each_pair's_order": {"agree": 1, "disagree": 0}}, "all methods": {"on_each_member's_sign": {"agree": 1, "disagree": 1}, "on_each_pair's_order": {"agree": 1, "disagree": 0}}, "HSE06-D3(BJ) against r²SCAN+rVV10": {"on_each_member's_sign": {"agree": 2, "disagree": 0}, "on_each_pair's_order": {"agree": 1, "disagree": 0}, "mean_difference": 0.035, "mean_absolute_difference_as_percent_of_the_mean_size": 5.7, "mean_absolute_difference_in_changes_between_members_as_percent_of_their_mean_size": 2.5}, "rev-vdW-DF2 against r²SCAN+rVV10": {"on_each_member's_sign": {"agree": 2, "disagree": 0}, "on_each_pair's_order": {"agree": 1, "disagree": 0}, "mean_difference": -0.08, "mean_absolute_difference_as_percent_of_the_mean_size": 13.1, "mean_absolute_difference_in_changes_between_members_as_percent_of_their_mean_size": 9.8}, "ωB97M-V against r²SCAN+rVV10": {"on_each_member's_sign": {"agree": 2, "disagree": 0}, "on_each_pair's_order": {"agree": 1, "disagree": 0}, "mean_difference": -0.005, "mean_absolute_difference_as_percent_of_the_mean_size": 5.7, "mean_absolute_difference_in_changes_between_members_as_percent_of_their_mean_size": 5.7}, "CCSD(T) on a cluster against r²SCAN+rVV10": {"on_each_member's_sign": {"agree": 2, "disagree": 0}, "on_each_pair's_order": {"agree": 1, "disagree": 0}, "mean_difference": 0.01, "mean_absolute_difference_as_percent_of_the_mean_size": 6.6, "mean_absolute_difference_in_changes_between_members_as_percent_of_their_mean_size": 6.6}, "RPBE against r²SCAN+rVV10": {"on_each_member's_sign": {"agree": 1, "disagree": 1}, "on_each_pair's_order": {"agree": 1, "disagree": 0}, "mean_difference": -0.47, "mean_absolute_difference_as_percent_of_the_mean_size": 88.5, "mean_absolute_difference_in_changes_between_members_as_percent_of_their_mean_size": 88.5}}}]}